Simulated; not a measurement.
{"material": "amorphous Si₀.₈Hf₀.₂O₂ on SiGe", "family": "amorphous insulators on silicon, germanium and other cubic channels", "design": {"channel": "SiGe", "host": "Si", "guest": "Hf", "share": 0.2, "nitrogen": 0}, "what": "one periodic stack of amorphous Si₀.₈Hf₀.₂O₂ and SiGe(001), with two interfaces", "formula": "Hf9Ge44O106Si80", "method": "A stack is periodic, with two abrupt interfaces on SiGe(001), and has no native oxide, interlayer, hydrogen or fixed charge. The insulator has just enough extra anions to take the electrons of the faces' cut bonds. The channel is an unstrained, ordered cell of eight atoms, and not a random alloy. The insulator was melted and quenched between the faces by the learned potential PET-MAD, with every mass set to 25 u, under restraints that keep the channel whole, its back bonds free of anions, the anions apart and the film unpolarised. Then r²SCAN relaxed it for up to about eight steps at one k-point, with the channel's inner planes held, and lined up the two sides by the potentials at their atoms. The insulator's edges are medians over 6 cells of the glass alone, which PET-MAD quenched and r²SCAN relaxed. They are from PBE0 with 1/ε∞ of exact exchange, in one snapshot of PET-MAD's zero-point and 300 K vibrations. The channel's edges are HSE06's at r²SCAN's lattice, with the valence edge raised as spin–orbit coupling raises r²SCAN's. The code is our DFT code, but for the channel's lattice and spin–orbit shift and the glass's ε∞, which are VASP's.", "check_against_measurements": {"summary": "This method failed its check, against internal photoemission from one group on 12 channels and photoemission from seven groups on silicon. Between channels, a change in the insulator's conduction edge over the channel's valence edge was 0.68 eV off (root mean square), where 0.5 was allowed and predicting no change gives 0.70. A change of insulator was 0.69 eV off for electrons, against 0.64, and 0.87 for holes, against 0.92. Without silica, both were about twice as far off as predicting no change. Against internal photoemission, the conduction edges of insulators other than silica lay 0.5 eV too low on silicon, on average, and 0.5 eV too high on germanium. Barriers for holes were 0.7 eV too high on average, and Al₂O₃'s and HfO₂'s on silicon 0.9 to 2.3 eV too high. Nine of the alloy channels weren't compared, SiGe among them. The channel's gap, which the barrier for electrons subtracts, is unchecked, as are the density, the permittivity and the bonds.", "properties": {}}, "caveats": ["The potential feels no long-range field, and it sets where the ions near the interface end up, and so the interface's dipole. Melting eight pairs again in r²SCAN moved their mean barriers by up to 0.7 eV, and the standard errors leave that out.", "A stack has a gap if r²SCAN gives it over 0.3 eV at its one k-point. The others are averaged in, and the mean is unsound if they are the majority.", "By our own rule, a cell is partly crystallised if its cations' strongest Bragg peak is over half a perfect crystal's. Glassy ones have 0.15 to 0.4 of it, and some lie between.", "The hybrid's gaps of these glasses can miss those of real films by about 2 eV either way. Silica's is 9.9 eV against a measured 8.9 (Afanas'ev and Stesmans, 2000)."], "this_stack": {"electron_barrier_ev": 2.358, "hole_barrier_ev": 5.717, "r2scan_gap_at_one_k_point_ev": 0.543}, "mean_of_all_stacks": {"electron_barrier_ev": 3.393, "hole_barrier_ev": 4.682, "percent_with_a_gap": 90.0}, "partly_crystallised": false, "strongest_bragg_peak_of_the_cations": 0.223, "mean_atom_of_the_channel_faces": {"bonds_to_insulator_anions": 1.938, "bonds_to_insulator_cations": 0.0, "bonds_along_the_face": 0.0, "share_with_under_four_bonds": 0.062}, "largest_force_left_ev_angstrom": 0.07, "quench_ps": 13.8, "structure_from_learned_potential": {"lattice_angstrom": [[11.106, 0.0, 0.0], [0.0, 11.106, 0.0], [0.0, 0.0, 34.084]], "sites_fractional": [["Si", 0.9622, 0.9879, 0.4169], ["Ge", 0.254, 0.2491, 0.4051], ["Si", 0.0028, 0.4722, 0.4027], ["Ge", 0.2625, 0.7544, 0.4086], ["Si", 0.468, 0.9651, 0.4101], ["Ge", 0.7729, 0.2837, 0.403], ["Si", 0.4758, 0.4512, 0.4056], ["Ge", 0.7679, 0.7615, 0.4073], ["Si", 0.1291, 0.3665, 0.3613], ["Ge", 0.3822, 0.1155, 0.3674], ["Si", 0.1141, 0.8825, 0.374], ["Ge", 0.3841, 0.6157, 0.3687], ["Si", 0.6187, 0.3718, 0.3624], ["Ge", 0.8782, 0.1209, 0.3686], ["Si", 0.6164, 0.8718, 0.369], ["Ge", 0.8889, 0.6218, 0.3677], ["Si", 1.0, 0.2436, 0.3253], ["Ge", 0.2424, 0.9981, 0.3284], ["Si", 0.0058, 0.7548, 0.328], ["Ge", 0.2496, 0.503, 0.3254], ["Si", 0.501, 0.2415, 0.325], ["Ge", 0.7428, 0.9999, 0.3279], ["Si", 0.5025, 0.7459, 0.327], ["Ge", 0.7485, 0.5051, 0.3263], ["Si", 0.1223, 0.125, 0.2851], ["Ge", 0.3778, 0.375, 0.2851], ["Si", 0.1223, 0.625, 0.2851], ["Ge", 0.3778, 0.875, 0.2851], ["Si", 0.6223, 0.125, 0.2851], ["Ge", 0.8778, 0.375, 0.2851], ["Si", 0.6223, 0.625, 0.2851], ["Ge", 0.8778, 0.875, 0.2851], ["Si", 0.0027, 0.0, 0.2444], ["Ge", 0.2472, 0.25, 0.2444], ["Si", 0.0027, 0.5, 0.2444], ["Ge", 0.2472, 0.75, 0.2444], ["Si", 0.5027, 0.0, 0.2444], ["Ge", 0.7472, 0.25, 0.2444], ["Si", 0.5027, 0.5, 0.2444], ["Ge", 0.7472, 0.75, 0.2444], ["Si", 0.1223, 0.375, 0.2037], ["Ge", 0.3778, 0.125, 0.2037], ["Si", 0.1223, 0.875, 0.2037], ["Ge", 0.3778, 0.625, 0.2037], ["Si", 0.6223, 0.375, 0.2037], ["Ge", 0.8778, 0.125, 0.2037], ["Si", 0.6223, 0.875, 0.2037], ["Ge", 0.8778, 0.625, 0.2037], ["Si", 0.0027, 0.25, 0.1629], ["Ge", 0.2472, 0.0, 0.1629], ["Si", 0.0027, 0.75, 0.1629], ["Ge", 0.2472, 0.5, 0.1629], ["Si", 0.5027, 0.25, 0.1629], ["Ge", 0.7472, 0.0, 0.1629], ["Si", 0.5027, 0.75, 0.1629], ["Ge", 0.7472, 0.5, 0.1629], ["Si", 0.1223, 0.125, 0.1222], ["Ge", 0.3778, 0.375, 0.1222], ["Si", 0.1223, 0.625, 0.1222], ["Ge", 0.3778, 0.875, 0.1222], ["Si", 0.6223, 0.125, 0.1222], ["Ge", 0.8778, 0.375, 0.1222], ["Si", 0.6223, 0.625, 0.1222], ["Ge", 0.8778, 0.875, 0.1222], ["Si", 0.008, 0.001, 0.0818], ["Ge", 0.2496, 0.2481, 0.0801], ["Si", 0.0014, 0.5067, 0.0802], ["Ge", 0.2454, 0.7461, 0.0773], ["Si", 0.5004, 0.0042, 0.0847], ["Ge", 0.7508, 0.2482, 0.0836], ["Si", 0.5007, 0.5008, 0.079], ["Ge", 0.7492, 0.7442, 0.0814], ["Si", 0.1181, 0.3748, 0.0422], ["Ge", 0.3947, 0.1297, 0.041], ["Si", 0.122, 0.8863, 0.0369], ["Ge", 0.3779, 0.6198, 0.0337], ["Si", 0.6252, 0.3656, 0.0423], ["Ge", 0.8888, 0.1338, 0.0444], ["Si", 0.6158, 0.8748, 0.0476], ["Ge", 0.8882, 0.6425, 0.0353], ["Si", 0.9817, 0.2734, 0.0005], ["Ge", 0.2791, 0.9972, 0.9992], ["Si", 0.9675, 0.8127, 0.9936], ["Ge", 0.2379, 0.4796, 0.9943], ["Si", 0.553, 0.2105, 0.9991], ["Ge", 0.752, 0.0004, 0.0129], ["Si", 0.4847, 0.7863, 0.0023], ["Ge", 0.7703, 0.4776, 0.005], ["O", 0.7254, 0.645, 0.6739], ["O", 0.1834, 0.1272, 0.8766], ["O", 0.5049, 0.2806, 0.9627], ["O", 0.2238, 0.7228, 0.7702], ["O", 0.3576, 0.4635, 0.5733], ["Si", 0.102, 0.6565, 0.9348], ["Si", 0.344, 0.663, 0.8863], ["O", 0.4495, 0.2759, 0.8214], ["O", 0.3781, 0.5562, 0.7806], ["Hf", 0.4548, 0.3654, 0.6226], ["O", 0.8911, 0.3873, 0.4137], ["O", 0.0693, 0.3448, 0.9028], ["O", 0.2448, 0.6926, 0.557], ["Si", 0.9648, 0.3373, 0.8725], ["O", 0.2583, 0.0771, 0.9565], ["O", 0.8838, 0.4435, 0.5017], ["Si", 0.0778, 0.4115, 0.7966], ["O", 0.9928, 0.4677, 0.8374], ["Si", 0.0955, 0.0406, 0.7042], ["O", 0.2857, 0.5725, 0.7109], ["O", 0.4595, 0.7328, 0.697], ["O", 0.5947, 0.3214, 0.8897], ["O", 0.3561, 0.0597, 0.7937], ["O", 0.6617, 0.8249, 0.5943], ["O", 0.0129, 0.6023, 0.9009], ["O", 0.0531, 0.2071, 0.9671], ["O", 0.5833, 0.0135, 0.8207], ["Si", 0.8456, 0.6504, 0.6454], ["Si", 0.2161, 0.1598, 0.5613], ["Si", 0.8234, 0.0542, 0.701], ["Si", 0.2552, 0.5865, 0.7573], ["O", 0.6661, 0.4011, 0.5122], ["Si", 0.1854, 0.2509, 0.648], ["O", 0.7507, 0.9459, 0.721], ["O", 0.0711, 0.9334, 0.673], ["Si", 0.7265, 0.733, 0.8588], ["Si", 0.9839, 0.6135, 0.855], ["O", 0.695, 0.6997, 0.9037], ["O", 0.0021, 0.9425, 0.5989], ["O", 0.5469, 0.6127, 0.5012], ["O", 0.3339, 0.0752, 0.5565], ["O", 0.9847, 0.3279, 0.773], ["O", 0.4308, 0.809, 0.6093], ["O", 0.3213, 0.3039, 0.6531], ["O", 0.3627, 0.3698, 0.4181], ["Si", 0.66, 0.5492, 0.7047], ["O", 0.2872, 0.3852, 0.9561], ["O", 0.9555, 0.0581, 0.4592], ["O", 0.337, 0.2807, 0.8918], ["O", 0.2279, 0.6869, 0.4557], ["O", 0.0735, 0.5135, 0.4422], ["O", 0.3804, 0.563, 0.6412], ["O", 0.9376, 0.5423, 0.6538], ["O", 0.6963, 0.2689, 0.8222], ["O", 0.56, 0.4741, 0.4439], ["O", 0.148, 0.161, 0.6838], ["O", 0.9468, 0.4311, 0.5851], ["O", 0.5893, 0.8489, 0.5031], ["O", 0.8612, 0.0171, 0.6563], ["Si", 0.6784, 0.6908, 0.5784], ["O", 0.7431, 0.877, 0.854], ["O", 0.6092, 0.3207, 0.6493], ["O", 0.0808, 0.693, 0.8316], ["Si", 0.408, 0.603, 0.6869], ["Si", 0.1522, 0.5788, 0.4753], ["O", 0.6445, 0.6434, 0.7424], ["O", 0.9674, 0.2242, 0.8435], ["Hf", 0.4567, 0.3935, 0.9186], ["O", 0.9021, 0.7822, 0.6484], ["Si", 0.2012, 0.7598, 0.8157], ["Si", 0.5045, 0.0448, 0.7822], ["O", 0.5491, 0.0808, 0.525], ["O", 0.8228, 0.0473, 0.8059], ["Si", 0.7874, 0.3355, 0.4934], ["Si", 0.5524, 0.4671, 0.4912], ["Hf", 0.9064, 0.555, 0.5471], ["O", 0.5087, 0.936, 0.7508], ["O", 0.0284, 0.7727, 0.9523], ["O", 0.5217, 0.5099, 0.6946], ["O", 0.8518, 0.6642, 0.8469], ["O", 0.8955, 0.99, 0.5319], ["Si", 0.7214, 0.0145, 0.8389], ["Si", 0.5717, 0.2828, 0.7971], ["Si", 0.7329, 0.3094, 0.6746], ["Si", 0.219, 0.0104, 0.7822], ["O", 0.727, 0.1133, 0.8749], ["O", 0.3126, 0.726, 0.8437], ["Hf", 0.9571, 0.1587, 0.7919], ["O", 0.3778, 0.5244, 0.8824], ["O", 0.7415, 0.6848, 0.5335], ["Si", 0.9572, 0.411, 0.6322], ["Si", 0.596, 0.9929, 0.4906], ["O", 0.6237, 0.676, 0.83], ["Hf", 0.6005, 0.8414, 0.7133], ["O", 0.0084, 0.6777, 0.5759], ["O", 0.0962, 0.8618, 0.5336], ["O", 0.056, 0.6369, 0.5083], ["O", 0.1209, 0.5698, 0.972], ["O", 0.38, 0.8747, 0.9865], ["Si", 0.9584, 0.9162, 0.6428], ["O", 0.1911, 0.9885, 0.736], ["Si", 0.8593, 0.0758, 0.4952], ["O", 0.1814, 0.1813, 0.4418], ["Si", 0.7089, 0.2606, 0.8703], ["O", 0.5544, 0.5363, 0.9403], ["Si", 0.3141, 0.4071, 0.5305], ["O", 0.1331, 0.5125, 0.7678], ["O", 0.7309, 0.281, 0.4528], ["O", 0.4776, 0.2454, 0.5814], ["O", 0.1838, 0.9031, 0.8115], ["Si", 0.6474, 0.7173, 0.4948], ["O", 0.7361, 0.4257, 0.7051], ["O", 0.4597, 0.733, 0.9044], ["O", 0.8547, 0.9023, 0.9848], ["O", 0.5602, 0.6103, 0.5807], ["O", 0.7547, 0.184, 0.6991], ["O", 0.0867, 0.3587, 0.6453], ["O", 0.2273, 0.6925, 0.9142], ["O", 0.594, 0.415, 0.7779], ["O", 0.7328, 0.0232, 0.4797], ["Si", 0.5724, 0.6744, 0.9285], ["Hf", 0.2848, 0.2199, 0.8398], ["Si", 0.0235, 0.9728, 0.5531], ["O", 0.5853, 0.9111, 0.6617], ["O", 0.5301, 0.0238, 0.5984], ["O", 0.876, 0.369, 0.9876], ["O", 0.239, 0.2866, 0.5395], ["O", 0.0994, 0.0928, 0.5443], ["O", 0.2302, 0.4917, 0.5031], ["Hf", 0.3849, 0.6489, 0.5895], ["O", 0.9598, 0.075, 0.7252], ["O", 0.7204, 0.7069, 0.4549], ["Hf", 0.5491, 0.5771, 0.7894], ["O", 0.1343, 0.1222, 0.7939], ["O", 0.8765, 0.8705, 0.4224], ["Si", 0.5475, 0.8928, 0.6169], ["O", 0.5836, 0.7511, 0.9692], ["O", 0.5214, 0.0184, 0.4508], ["Si", 0.1089, 0.7233, 0.5457], ["O", 0.7907, 0.6222, 0.6006], ["O", 0.8495, 0.3231, 0.6461], ["O", 0.6509, 0.1055, 0.988], ["O", 0.1861, 0.1769, 0.6075], ["Hf", 0.1929, 0.2187, 0.9261], ["O", 0.8247, 0.3435, 0.885], ["O", 0.3725, 0.8629, 0.4237], ["O", 0.1885, 0.3519, 0.8188], ["O", 0.5576, 0.1715, 0.7651], ["O", 0.4363, 0.3932, 0.5055], ["Si", 0.4739, 0.1083, 0.5648], ["O", 0.8443, 0.2123, 0.5122]]}, "structure_after_r2scan": {"lattice_angstrom": [[11.106, 0.0, 0.0], [0.0, 11.106, 0.0], [0.0, 0.0, 34.084]], "sites_fractional": [["Si", 0.9572, 0.9877, 0.4143], ["Ge", 0.2539, 0.256, 0.4087], ["Si", 0.9971, 0.4733, 0.4009], ["Ge", 0.2606, 0.7588, 0.4069], ["Si", 0.4664, 0.9668, 0.4075], ["Ge", 0.7693, 0.2865, 0.4012], ["Si", 0.4753, 0.4588, 0.4032], ["Ge", 0.765, 0.7634, 0.4055], ["Si", 0.1283, 0.3642, 0.3628], ["Ge", 0.3772, 0.1215, 0.3687], ["Si", 0.1128, 0.8838, 0.3735], ["Ge", 0.3805, 0.6201, 0.3677], ["Si", 0.6169, 0.3733, 0.3613], ["Ge", 0.8749, 0.1238, 0.3677], ["Si", 0.6154, 0.8719, 0.368], ["Ge", 0.8855, 0.6243, 0.3669], ["Si", 0.0005, 0.2452, 0.3249], ["Ge", 0.2433, 0.9995, 0.3281], ["Si", 0.0052, 0.7555, 0.3273], ["Ge", 0.2475, 0.5003, 0.3253], ["Si", 0.4989, 0.2408, 0.3247], ["Ge", 0.7426, 0.9991, 0.3269], ["Si", 0.5014, 0.7464, 0.326], ["Ge", 0.7484, 0.5046, 0.3253], ["Si", 0.1223, 0.125, 0.2851], ["Ge", 0.3778, 0.375, 0.2851], ["Si", 0.1223, 0.625, 0.2851], ["Ge", 0.3778, 0.875, 0.2851], ["Si", 0.6223, 0.125, 0.2851], ["Ge", 0.8778, 0.375, 0.2851], ["Si", 0.6223, 0.625, 0.2851], ["Ge", 0.8778, 0.875, 0.2851], ["Si", 0.0027, 0.0, 0.2444], ["Ge", 0.2472, 0.25, 0.2444], ["Si", 0.0027, 0.5, 0.2444], ["Ge", 0.2472, 0.75, 0.2444], ["Si", 0.5027, 0.0, 0.2444], ["Ge", 0.7472, 0.25, 0.2444], ["Si", 0.5027, 0.5, 0.2444], ["Ge", 0.7472, 0.75, 0.2444], ["Si", 0.1223, 0.375, 0.2037], ["Ge", 0.3778, 0.125, 0.2037], ["Si", 0.1223, 0.875, 0.2037], ["Ge", 0.3778, 0.625, 0.2037], ["Si", 0.6223, 0.375, 0.2037], ["Ge", 0.8778, 0.125, 0.2037], ["Si", 0.6223, 0.875, 0.2037], ["Ge", 0.8778, 0.625, 0.2037], ["Si", 0.0027, 0.25, 0.1629], ["Ge", 0.2472, 0.0, 0.1629], ["Si", 0.0027, 0.75, 0.1629], ["Ge", 0.2472, 0.5, 0.1629], ["Si", 0.5027, 0.25, 0.1629], ["Ge", 0.7472, 0.0, 0.1629], ["Si", 0.5027, 0.75, 0.1629], ["Ge", 0.7472, 0.5, 0.1629], ["Si", 0.1223, 0.125, 0.1222], ["Ge", 0.3778, 0.375, 0.1222], ["Si", 0.1223, 0.625, 0.1222], ["Ge", 0.3778, 0.875, 0.1222], ["Si", 0.6223, 0.125, 0.1222], ["Ge", 0.8778, 0.375, 0.1222], ["Si", 0.6223, 0.625, 0.1222], ["Ge", 0.8778, 0.875, 0.1222], ["Si", 0.0064, 0.0012, 0.082], ["Ge", 0.2506, 0.2479, 0.0806], ["Si", 0.0024, 0.5053, 0.0805], ["Ge", 0.2442, 0.7459, 0.0769], ["Si", 0.4996, 0.0042, 0.0842], ["Ge", 0.7503, 0.2485, 0.0837], ["Si", 0.4983, 0.5015, 0.079], ["Ge", 0.7479, 0.7453, 0.0817], ["Si", 0.1181, 0.3723, 0.0423], ["Ge", 0.3919, 0.1293, 0.04], ["Si", 0.1197, 0.8866, 0.0365], ["Ge", 0.3752, 0.6186, 0.0324], ["Si", 0.619, 0.3633, 0.0421], ["Ge", 0.8848, 0.1308, 0.044], ["Si", 0.6133, 0.8728, 0.0468], ["Ge", 0.8882, 0.6442, 0.0361], ["Si", 0.9812, 0.2702, 0.0018], ["Ge", 0.2754, 0.9962, 0.9988], ["Si", 0.9647, 0.8116, 0.9941], ["Ge", 0.2328, 0.4772, 0.9938], ["Si", 0.5496, 0.2103, 0.9982], ["Ge", 0.7468, 0.9992, 0.0125], ["Si", 0.4808, 0.7854, 0.0017], ["Ge", 0.7803, 0.4684, 0.0132], ["O", 0.7194, 0.6513, 0.671], ["O", 0.1748, 0.1229, 0.8758], ["O", 0.5007, 0.2785, 0.9611], ["O", 0.2131, 0.7184, 0.7679], ["O", 0.3565, 0.4691, 0.5695], ["Si", 0.0935, 0.6532, 0.9338], ["Si", 0.3313, 0.6619, 0.8847], ["O", 0.4371, 0.268, 0.8178], ["O", 0.3701, 0.5541, 0.7781], ["Hf", 0.4503, 0.3721, 0.6177], ["O", 0.8879, 0.388, 0.4144], ["O", 0.0561, 0.3386, 0.9013], ["O", 0.2369, 0.6982, 0.5544], ["Si", 0.9527, 0.3313, 0.8708], ["O", 0.2548, 0.0765, 0.9556], ["O", 0.8785, 0.4491, 0.4995], ["Si", 0.0674, 0.4082, 0.7951], ["O", 0.9827, 0.464, 0.8357], ["Si", 0.0875, 0.0462, 0.7006], ["O", 0.2785, 0.5705, 0.7087], ["O", 0.4493, 0.7357, 0.6937], ["O", 0.5805, 0.3183, 0.8863], ["O", 0.3461, 0.0502, 0.79], ["O", 0.6575, 0.8281, 0.591], ["O", 0.0052, 0.6, 0.8992], ["O", 0.0479, 0.2057, 0.9668], ["O", 0.5725, 0.0084, 0.8171], ["Si", 0.8407, 0.6557, 0.6425], ["Si", 0.2106, 0.1639, 0.559], ["Si", 0.8148, 0.0577, 0.6965], ["Si", 0.2465, 0.5828, 0.755], ["O", 0.6621, 0.4077, 0.5103], ["Si", 0.1801, 0.2558, 0.6449], ["O", 0.7433, 0.9484, 0.7165], ["O", 0.0642, 0.9413, 0.6686], ["Si", 0.7163, 0.7293, 0.8562], ["Si", 0.9742, 0.6094, 0.8536], ["O", 0.6822, 0.6984, 0.9008], ["O", 0.9964, 0.9466, 0.5949], ["O", 0.5391, 0.6174, 0.5002], ["O", 0.3287, 0.0793, 0.5556], ["O", 0.973, 0.3261, 0.7712], ["O", 0.4261, 0.8156, 0.6041], ["O", 0.3165, 0.3097, 0.6481], ["O", 0.3617, 0.3813, 0.4167], ["Si", 0.6494, 0.5517, 0.6996], ["O", 0.2813, 0.3802, 0.9554], ["O", 0.953, 0.0635, 0.4561], ["O", 0.3259, 0.2805, 0.8898], ["O", 0.2251, 0.6921, 0.4544], ["O", 0.0693, 0.5186, 0.4398], ["O", 0.3605, 0.5753, 0.6374], ["O", 0.9326, 0.5482, 0.6516], ["O", 0.6831, 0.2662, 0.8187], ["O", 0.5593, 0.4829, 0.4418], ["O", 0.1453, 0.1665, 0.6814], ["O", 0.9451, 0.4388, 0.5826], ["O", 0.586, 0.8533, 0.5004], ["O", 0.8533, 0.0218, 0.6519], ["Si", 0.6726, 0.6925, 0.576], ["O", 0.7339, 0.8729, 0.85], ["O", 0.6048, 0.3254, 0.6443], ["O", 0.0684, 0.6881, 0.8286], ["Si", 0.3955, 0.6074, 0.6829], ["Si", 0.1484, 0.5829, 0.4725], ["O", 0.6317, 0.6403, 0.7384], ["O", 0.9568, 0.2193, 0.8412], ["Hf", 0.4459, 0.3913, 0.9178], ["O", 0.8965, 0.7878, 0.6452], ["Si", 0.1889, 0.756, 0.8133], ["Si", 0.4939, 0.0394, 0.7786], ["O", 0.5431, 0.0834, 0.5222], ["O", 0.8116, 0.0451, 0.8025], ["Si", 0.7823, 0.3407, 0.4906], ["Si", 0.5481, 0.472, 0.4887], ["Hf", 0.9012, 0.5608, 0.5441], ["O", 0.502, 0.9313, 0.747], ["O", 0.0204, 0.7674, 0.9525], ["O", 0.5126, 0.5144, 0.6868], ["O", 0.8417, 0.659, 0.8456], ["O", 0.89, 0.9962, 0.5285], ["Si", 0.7104, 0.0107, 0.8354], ["Si", 0.5587, 0.2774, 0.7935], ["Si", 0.7265, 0.3131, 0.6702], ["Si", 0.2074, 0.0069, 0.7794], ["O", 0.7135, 0.1097, 0.8713], ["O", 0.2994, 0.7234, 0.8417], ["Hf", 0.9469, 0.1567, 0.7896], ["O", 0.3618, 0.5224, 0.8816], ["O", 0.7347, 0.6864, 0.5313], ["Si", 0.9535, 0.4174, 0.6296], ["Si", 0.5921, 0.9973, 0.4875], ["O", 0.6162, 0.6716, 0.8264], ["Hf", 0.5946, 0.8398, 0.7093], ["O", 0.0005, 0.6864, 0.5726], ["O", 0.0901, 0.8671, 0.5294], ["O", 0.051, 0.6402, 0.5056], ["O", 0.1158, 0.5626, 0.9697], ["O", 0.3764, 0.8741, 0.9858], ["Si", 0.9518, 0.9221, 0.6385], ["O", 0.178, 0.9893, 0.733], ["Si", 0.8556, 0.0821, 0.4916], ["O", 0.1973, 0.2049, 0.4508], ["Si", 0.6947, 0.2572, 0.867], ["O", 0.5405, 0.5364, 0.9376], ["Si", 0.3104, 0.4103, 0.527], ["O", 0.1262, 0.5063, 0.7658], ["O", 0.7224, 0.2853, 0.451], ["O", 0.4737, 0.2499, 0.578], ["O", 0.1695, 0.899, 0.8082], ["Si", 0.6413, 0.7205, 0.4923], ["O", 0.7257, 0.429, 0.701], ["O", 0.4483, 0.7326, 0.9017], ["O", 0.8511, 0.8995, 0.9852], ["O", 0.5557, 0.6109, 0.581], ["O", 0.7457, 0.1873, 0.6946], ["O", 0.0821, 0.3643, 0.6433], ["O", 0.2165, 0.6948, 0.9129], ["O", 0.5793, 0.4095, 0.7736], ["O", 0.7284, 0.0297, 0.4768], ["Si", 0.5602, 0.6747, 0.9263], ["Hf", 0.2737, 0.2161, 0.8392], ["Si", 0.0183, 0.9782, 0.549], ["O", 0.5781, 0.9106, 0.6582], ["O", 0.5286, 0.0302, 0.5958], ["O", 0.8754, 0.3665, 0.9884], ["O", 0.2358, 0.2924, 0.539], ["O", 0.0956, 0.0974, 0.5408], ["O", 0.2249, 0.4958, 0.5009], ["Hf", 0.378, 0.6551, 0.5858], ["O", 0.9509, 0.0797, 0.7207], ["O", 0.7167, 0.706, 0.4532], ["Hf", 0.5412, 0.5726, 0.786], ["O", 0.1236, 0.1186, 0.792], ["O", 0.8713, 0.8722, 0.4227], ["Si", 0.5432, 0.8971, 0.6129], ["O", 0.5742, 0.7506, 0.9668], ["O", 0.5173, 0.0235, 0.4483], ["Si", 0.1019, 0.7292, 0.5423], ["O", 0.7858, 0.6252, 0.5982], ["O", 0.8457, 0.3288, 0.6431], ["O", 0.6481, 0.106, 0.987], ["O", 0.1747, 0.1796, 0.605], ["Hf", 0.1848, 0.2156, 0.9258], ["O", 0.8115, 0.3388, 0.8816], ["O", 0.3708, 0.8662, 0.4223], ["O", 0.176, 0.3465, 0.8174], ["O", 0.5461, 0.1663, 0.7614], ["O", 0.4327, 0.3954, 0.5022], ["Si", 0.4696, 0.1119, 0.5619], ["O", 0.8415, 0.2181, 0.5093]]}, "definitions": "The barrier for holes is the channel's valence edge less the insulator's, and that for electrons is the insulator's conduction edge less the channel's. By our own rule, the glass's valence edge passes over one filled level for every 20 anions, which in oxides usually puts it 0.2 to 0.7 eV under the highest, and with nitrogen can put it further. Its conduction edge passes over up to as many empty levels that are spread over fewer than ten atoms.", "run_times": ["r²SCAN and HSE06 on the channel's crystal in our DFT code (8 atoms): 40 s on 16 vCPUs (AMD EPYC).", "melt, quench and vibrations of the glass with PET-MAD, 6 runs (105 atoms): 878 to 936 s each on 4 vCPUs (Intel Xeon).", "r²SCAN relaxation of the glass in our DFT code, 6 runs (105 atoms): 92 to 231 s each on 16 vCPUs (AMD EPYC, Intel Xeon).", "levels of the glass in our DFT code, once with HSE06 and twice with dielectric-dependent PBE0, 6 runs (105 atoms): 227 to 608 s each on 16 vCPUs (AMD EPYC, Intel Xeon).", "melt and quench of the insulator on the channel with PET-MAD, 10 runs (239 atoms): 597 to 1,427 s each on 16 vCPUs (AMD EPYC, Intel Xeon).", "r²SCAN relaxation of the stack in our DFT code, 10 runs (239 atoms): 244 to 1,088 s each on 16 vCPUs (AMD EPYC, Intel Xeon)."]}